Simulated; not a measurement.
{"material": "amorphous Hf₆₆Sr₃₄ oxynitride with 14% N", "family": "amorphous high-κ oxides", "design": {"base": "Hf", "second": "Sr", "second_percent": 34, "third": null, "third_percent": 0, "fourth": null, "fourth_percent": 0, "nitrogen": 14}, "nominal_atomic_percent": {"Hf": 25.87, "N": 8.51, "O": 52.29, "Sr": 13.33}, "method": "One cell of this glass, which learned potentials quenched from the melt and DFT then relaxed. One cell's values scatter about the glass's. Springs kept the hot anions from pairing. So fast a quench leaves more disorder than a real glass has, and the composition may really crystallise or unmix. VASP then calculated the cells in r²SCAN+rVV10 at one k-point, without spin. A cell counts as relaxed if no force is over 0.15 eV/Å. A learned potential proposes how the ions follow a strain or a field, and directions in which it slides are pinned. That can leave one cell's modulus a fifth too high. The moduli are Voigt's averages, an upper bound. Neighbours are counted within 1.32 times the cation's usual distance to its three nearest anions, and their means are over the cations. The mean bond length averages each kind of bond's median. The formation energy is from the elements' crystals and molecules, whose runs had their own cutoff and k-meshes, with no correction. The electrons' responses are plain r²SCAN's. The spectrum is of independent electrons on a finer mesh, with the empty bands raised by HSE06's shift. Tauc's line is fitted where α is 30,000 to 200,000 per cm, and no gap is given where it ends well below the cells' lowest transitions. The index is at 633 nm, from ε∞ in a finite field, with that spectrum's dispersion.", "check_against_measurements": {"summary": "Against measurements on dense films and bulk glasses of oxides and oxynitrides, this method's mean error, and its root-mean-square error in a change, were: density 1% low and 5% (45 cases); Young's modulus 18% low and 21% (29 cases); index 1% high and 3% (34 cases); dielectric constant κ 3% low and 37% (76 cases); Tauc gap 13% low and 23% (31 cases, and 1 with no value). Over amorphous materials of all sorts, they were 1% high and 2% for 50 bond lengths, and 1% high and 13% for 53 coordination numbers. No formation energy or thermal conductivity was compared.", "properties": {"density": {"bar": "met", "least_change_taken_as_resolved": "12%"}, "Young's modulus": {"bar": "missed, with an error in a change of 21% (23% among films), against a bar of 11% and 64% for predicting no change", "least_change_taken_as_resolved": "26%"}, "refractive index": {"bar": "missed, with an error in a change of 4.1% among films, against a bar of 3.5% and 19% for predicting no change", "least_change_taken_as_resolved": "7%"}, "dielectric constant κ": {"bar": "missed, with an error in a change of 37% (45% among films), against a bar of 15% and 90% for predicting no change", "least_change_taken_as_resolved": "57%"}, "Tauc gap": {"bar": "missed, with an error in a change of 23%, against a bar of 9% and 39% for predicting no change", "least_change_taken_as_resolved": "26%"}, "mean bond length": {"bar": "missed, with an error in a change of 2.7% among films, against a bar of 2% and 22% for predicting no change", "least_change_taken_as_resolved": "4%"}, "mean coordination number": {"bar": "missed, with an error in a change of 13% (15% among films), against a bar of 10% and 69% for predicting no change", "least_change_taken_as_resolved": "17%"}}}, "atoms_in_the_cell": {"Hf": 25, "N": 8, "O": 51, "Sr": 13}, "density_g_per_cm3": 7.551, "youngs_modulus_gpa": 95.188, "mean_coordination": 5.763, "mean_bond_length_angstrom": 2.24, "formation_energy_ev_per_atom": -3.287, "static_dielectric_constant": 17.028, "refractive_index": 2.034, "tauc_gap_ev": 4.442, "bulk_modulus_gpa": 98.762, "shear_modulus_gpa": 35.535, "electronic_dielectric_constant": 3.983, "hse06_gap_between_levels_at_gamma_ev": 4.084, "failures": [], "structure_from_the_learned_potential": {"cubic_cell_side_angstrom": 11.351, "positions_angstrom": {"Hf": [[1.683, 6.472, 6.161], [0.29, 2.402, 0.755], [5.23, 7.862, 5.058], [6.684, 2.507, 4.025], [9.22, 5.332, 9.711], [9.882, 7.707, 8.031], [7.256, 1.891, 0.87], [1.207, 4.922, 9.3], [9.687, 2.232, 9.64], [3.386, 4.598, 4.24], [5.809, 5.212, 2.386], [8.82, 10.069, 10.456], [4.33, 6.212, 7.793], [0.138, 4.425, 4.261], [0.79, 2.718, 6.84], [7.708, 7.34, 0.284], [5.119, 11.265, 3.679], [11.276, 9.796, 5.768], [7.695, 9.79, 5.461], [9.213, 1.868, 5.825], [11.28, 11.094, 8.86], [6.696, 8.46, 8.187], [6.064, 4.242, 10.256], [4.115, 1.987, 1.264], [2.813, 1.416, 9.625]], "N": [[4.901, 4.575, 8.724], [9.259, 0.309, 9.174], [5.981, 9.639, 6.618], [5.692, 2.363, 11.122], [1.727, 5.763, 4.161], [5.956, 1.21, 2.289], [1.975, 3.002, 8.451], [8.644, 8.112, 9.595]], "O": [[5.932, 8.106, 0.405], [7.289, 5.876, 10.236], [8.915, 8.857, 1.025], [3.311, 7.81, 6.065], [3.419, 0.535, 2.614], [9.426, 2.365, 0.466], [4.032, 3.67, 2.521], [5.99, 6.842, 6.788], [2.315, 3.012, 5.149], [7.097, 3.563, 2.175], [0.343, 0.404, 6.723], [8.441, 8.456, 6.867], [0.196, 3.674, 2.357], [8.987, 5.866, 7.789], [2.274, 6.291, 8.15], [9.796, 5.374, 4.112], [10.899, 9.925, 10.528], [10.812, 3.982, 10.081], [11.076, 6.423, 9.159], [4.497, 9.352, 3.926], [7.845, 11.344, 0.424], [7.044, 10.594, 3.753], [9.728, 9.725, 4.519], [8.061, 3.49, 9.626], [0.224, 1.399, 10.212], [10.21, 2.595, 7.603], [4.258, 0.961, 8.338], [0.2, 0.788, 1.827], [1.821, 5.628, 10.916], [11.121, 9.37, 7.824], [0.136, 7.732, 5.96], [4.767, 7.949, 8.875], [5.207, 5.169, 0.505], [1.365, 10.048, 4.535], [1.96, 11.001, 9.208], [8.476, 0.129, 6.324], [10.996, 2.545, 4.993], [5.856, 4.322, 4.366], [2.27, 2.462, 0.288], [3.71, 0.432, 11.22], [0.535, 4.722, 6.445], [7.475, 6.295, 2.079], [7.554, 2.903, 6.014], [9.549, 6.093, 0.234], [7.168, 7.893, 4.552], [8.603, 1.844, 3.85], [5.303, 1.357, 5.037], [4.56, 6.446, 3.564], [6.833, 10.062, 9.446], [3.668, 5.192, 6.124], [2.151, 8.44, 0.991]], "Sr": [[0.117, 7.536, 11.298], [9.199, 11.156, 2.508], [7.763, 5.43, 5.851], [1.456, 1.039, 3.907], [1.651, 10.65, 0.514], [2.466, 8.202, 3.299], [5.6, 10.379, 0.173], [9.164, 7.624, 3.32], [9.25, 4.451, 1.893], [3.548, 9.88, 7.607], [3.792, 7.033, 11.155], [4.303, 2.903, 6.9], [6.756, 0.632, 8.065]]}}, "structure_relaxed_by_dft": {"cubic_cell_side_angstrom": 11.282, "positions_angstrom": {"Hf": [[1.646, 6.432, 6.16], [0.283, 2.404, 0.766], [5.226, 7.852, 5.06], [6.622, 2.483, 3.985], [9.142, 5.315, 9.647], [9.892, 7.617, 7.912], [7.175, 1.906, 0.806], [1.212, 4.871, 9.292], [9.619, 2.209, 9.605], [3.368, 4.602, 4.213], [5.747, 5.197, 2.371], [8.755, 9.999, 10.352], [4.281, 6.216, 7.756], [0.137, 4.397, 4.251], [0.801, 2.684, 6.81], [7.644, 7.293, 0.282], [5.101, 11.164, 3.644], [11.189, 9.743, 5.775], [7.704, 9.695, 5.355], [9.155, 1.883, 5.797], [11.239, 11.045, 8.813], [6.712, 8.365, 8.125], [5.974, 4.238, 10.199], [4.057, 1.97, 1.283], [2.888, 1.429, 9.575]], "N": [[4.809, 4.547, 8.674], [9.206, 0.305, 9.055], [5.961, 9.541, 6.488], [5.557, 2.347, 11.026], [1.694, 5.775, 4.143], [5.92, 1.216, 2.268], [1.972, 2.974, 8.422], [8.6, 8.031, 9.49]], "O": [[5.877, 8.08, 0.432], [7.203, 5.878, 10.126], [8.867, 8.818, 0.976], [3.318, 7.743, 6.075], [3.39, 0.525, 2.638], [9.366, 2.313, 0.526], [4.016, 3.661, 2.507], [5.979, 6.776, 6.767], [2.295, 2.992, 5.128], [7.023, 3.554, 2.146], [0.355, 0.437, 6.69], [8.443, 8.389, 6.781], [0.199, 3.673, 2.359], [8.956, 5.787, 7.708], [2.241, 6.288, 8.158], [9.713, 5.324, 4.104], [10.835, 9.873, 10.459], [10.743, 3.947, 10.077], [11.006, 6.354, 9.122], [4.459, 9.273, 3.88], [7.762, 0.014, 0.362], [7.029, 10.493, 3.659], [9.737, 9.656, 4.398], [7.974, 3.456, 9.692], [0.187, 1.372, 10.195], [10.135, 2.604, 7.581], [4.286, 0.958, 8.253], [0.217, 0.795, 1.865], [1.804, 5.579, 10.92], [11.121, 9.305, 7.806], [0.04, 7.648, 5.987], [4.756, 7.944, 8.828], [5.132, 5.19, 0.499], [1.46, 9.935, 4.69], [1.992, 10.974, 9.143], [8.528, 0.083, 6.211], [10.93, 2.523, 4.969], [5.773, 4.286, 4.368], [2.255, 2.475, 0.279], [3.658, 0.399, 11.193], [0.529, 4.695, 6.43], [7.428, 6.252, 2.068], [7.448, 2.841, 6.024], [9.464, 6.064, 0.245], [7.156, 7.798, 4.498], [8.547, 1.88, 3.822], [5.299, 1.284, 5.038], [4.505, 6.408, 3.548], [6.812, 10.007, 9.321], [3.603, 5.167, 6.114], [2.092, 8.402, 0.998]], "Sr": [[0.092, 7.51, 11.233], [9.152, 11.135, 2.428], [7.714, 5.396, 5.783], [1.449, 0.982, 3.939], [1.611, 10.612, 0.507], [2.454, 8.131, 3.294], [5.547, 10.323, 0.082], [9.165, 7.565, 3.257], [9.181, 4.41, 1.891], [3.524, 9.858, 7.487], [3.731, 7.046, 11.081], [4.333, 2.906, 6.819], [6.722, 0.612, 7.888]]}}, "run_times": ["melt and quench on the learned potential PET-MAD-S 1.6 (with VASP's single points, to correct its pressure), 6 runs (97 to 104 atoms): 5,399 to 8,267 s each on 4 vCPUs (AMD EPYC, Intel Xeon).", "r²SCAN+rVV10 relaxation in VASP, 6 runs (97 to 104 atoms): 332 to 894 s each on 16 vCPUs (AMD EPYC, Intel Xeon).", "r²SCAN response to a field in VASP, 4 runs (97 to 104 atoms): 1,707 to 2,622 s each on 16 vCPUs (AMD EPYC).", "r²SCAN+rVV10 force constants in VASP, 4 runs (97 to 104 atoms): 696 to 1,270 s each on 16 vCPUs (AMD EPYC, Intel Xeon).", "r²SCAN+rVV10 elastic constants in VASP, 6 runs (97 to 104 atoms): 1,125 to 2,381 s each on 16 vCPUs (AMD EPYC, Intel Xeon).", "HSE06 levels in VASP, 4 runs (97 to 104 atoms): 284 to 403 s each on 16 vCPUs (AMD EPYC, Intel Xeon).", "r²SCAN optical spectrum in VASP, 4 runs (97 to 104 atoms): 907 to 1,575 s each on 16 vCPUs (AMD EPYC)."]}